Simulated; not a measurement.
{"formula": "CaCu2O4", "space_group": "Pbcm", "property": "effective masses", "method": {"name": "r²SCAN without spin–orbit coupling or phonons, as the bare bands' conductivity masses, averaged over each edge's carriers at 300 K", "program": "The DFT code and BoltzTraP2 26.3.1"}, "notes": ["A carrier's mass is the harmonic mean over directions.", "The distance to the next band is the least at one k-point, among the states within 0.1 eV of the edge.", "Coordinates of k are in the reciprocal axes of the conventional cell.", "The remaining notes are on the crystal's structure and ground state.", "In our tests on oxides and fluorides of Cu or Ag that is beyond divalent, the gap in r²SCAN was typically 45 to 65% narrower than HSE06's, which may itself be too wide."], "caution": "Some of these results are doubtful; see the notes after them.", "values": {"electron_mass_mₑ": 1.2, "electron_masses_by_direction_mₑ": {"along c": 0.55, "along b": 1.9, "along a": 9.6}, "electron_density_of_states_mass_mₑ": 2.8, "effective_density_of_conduction_states_at_300_K_per_cm3": 1.2e+20, "conduction_bottom_at": "near k = (0.24, 0, 0)", "distance_to_the_next_conduction_band_eV": 0.19, "hole_mass_mₑ": 5.8, "hole_masses_by_direction_mₑ": {"along a": 3.1, "along c": 6.7, "along b": 20}, "hole_density_of_states_mass_mₑ": 9.5, "effective_density_of_valence_states_at_300_K_per_cm3": 7.4e+20, "valence_top_at": "Γ", "distance_to_the_next_valence_band_eV": 0.0}, "structure": {"cell": {"a": 3.409, "b": 10.147, "c": 9.22}, "sites": [["Ca", "4d", 0.0969, 0.1551, 0.25], ["Cu", "8e", 0.368, 0.6123, 0.5688], ["O", "4c", 0.9297, 0.25, 0], ["O", "4d", 0.3972, 0.8133, 0.25], ["O", "8e", 0.3854, 0.542, 0.1121]], "relaxed_in": "r²SCAN", "starting_structure": "a calculated one from the Alexandria database"}, "ground_state": {"method": "r²SCAN", "program": "dft", "energy_above_hull_meV_per_atom": 24, "magnetic_order": "none"}, "notes_on_the_results": {"notes": ["The gap of these bands, 0.85 eV, is well under HSE06's with spin–orbit coupling, 2.15, but HSE06 can overstate the gaps of such compounds, so either may be the nearer.", "The remaining notes are on the crystal's structure and ground state.", "The crystal lies 24 meV per atom above another structure of this formula, one from the Materials Project in space group I4_1/a."], "on_the_method": {"known_error": "We have no test on bands as narrow as its holes', whose masses depend strongly on the functional, and whose real carriers often hop as small polarons."}}, "run_times": {"this_property": ["r²SCAN single point with band energies, 6 runs (28 atoms, 84 k-points): from 12 s (bands at 22 k-points) to 42 s (bands at 234 k-points) on 16 vCPUs (AMD EPYC), summing to 3.0 min.", "r²SCAN single point with band energies (28 atoms, 84 k-points, bands at 2 k-points): 24 s on 4 vCPUs (AMD EPYC).", "BoltzTraP2, band interpolation and Boltzmann transport (28 atoms, 14 bands, 512 irreducible k-points): 32 s on 4 vCPUs (Intel Xeon).", "Together these used 51 vCPU-minutes."]}}